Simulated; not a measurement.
{"formula": "CaZn(CO3)2", "space_group": "R-3", "property": "effective masses", "method": {"name": "r²SCAN without spin–orbit coupling or phonons, as the bare bands' conductivity masses, averaged over each edge's carriers at 300 K", "program": "The DFT code and BoltzTraP2 26.3.1", "known_error": "In our tests against HSE06 with spin–orbit coupling, r²SCAN's mean masses were 8% off for the electrons of 12 semiconductors and 13% off for the holes of nine, which were mostly too light."}, "notes": ["A carrier's mass is the harmonic mean over directions.", "The distance to the next band is the least at one k-point, among the states within 0.1 eV of the edge.", "Coordinates of k are in the reciprocal axes of the conventional cell.", "The remaining notes are on the crystal's structure and ground state.", "The gap in r²SCAN is typically 20 to 30% too narrow, by our tests."], "structure": {"cell": {"a": 4.811, "c": 16.013}, "sites": [["Ca", "3a", 0, 0, 0], ["Zn", "3b", 0, 0, 0.5], ["C", "6c", 0, 0, 0.2423], ["O", "18f", 0.0278, 0.28, 0.2437]], "relaxed_in": "r²SCAN", "starting_structure": "a calculated one from the Materials Project"}, "values": {"electron_mass_mₑ": 1.0, "electron_masses_by_direction_mₑ": {"in the ab plane": 0.82, "along c": 2.2}, "electron_density_of_states_mass_mₑ": 1.1, "effective_density_of_conduction_states_at_300_K_per_cm3": 3e+19, "conduction_bottom_at": "zone-boundary point k = (0, 0, 1.5)", "distance_to_the_next_conduction_band_eV": 0.74, "hole_mass_mₑ": 2.7, "hole_masses_by_direction_mₑ": {"in the ab plane": 2.1, "along c": 6.4}, "hole_density_of_states_mass_mₑ": 7.1, "effective_density_of_valence_states_at_300_K_per_cm3": 4.7e+20, "valence_top_at": "zone-boundary point k = (0.5, 0, 0.5)", "distance_to_the_next_valence_band_eV": 0.17}, "ground_state": {"method": "r²SCAN", "program": "dft", "energy_above_hull_meV_per_atom": 1, "magnetic_order": "none"}, "run_times": {"this_property": ["r²SCAN single point with band energies (10 atoms, 98 k-points, bands at 114 k-points): 4 s on 4 vCPUs (AMD EPYC).", "r²SCAN single point with band energies, 4 runs (10 atoms, 98 k-points): from 4 s to 11 s (both of those: bands at 320 k-points) on 16 vCPUs (AMD EPYC), summing to 32 s.", "BoltzTraP2, band interpolation and Boltzmann transport (10 atoms, 3 bands, 627 irreducible k-points): 6 s on 4 vCPUs (AMD EPYC).", "Together these used 9.2 vCPU-minutes."]}}